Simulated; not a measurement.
{"formula": "Li3Cr2ZrS6", "space_group": "C2/m", "property": "orbital make-up of the electronic states", "method": {"name": "r²SCAN, with Löwdin's projections of the states", "program": "our DFT code", "known_error": "In our tests on 61 crystals, our DFT code and VASP agreed within 0.05 eV on a centre and 1 point on a share nine times in ten, but another choice of orbitals often changes a share by 10 to 60% of itself, and typically moves a centre by 0.1 eV, or by 0.3 for an early metal's d and 0.7 for a metal's p."}, "notes": ["Our DFT code projects the states on free atoms' orbitals, made orthogonal by Löwdin's method, and our own script averages over energy, so counts and shares are approximate.", "A shell's centre is the mean energy of the middle 80% of its filled states, over all its element's atoms, and its marks are the means around their 10% and 90% points. Its count includes its share of the bonds, so a formally empty shell has one too.", "Energies are from the Fermi level, and states are counted down to −17 eV. A shell may have gaps between its marks, so its centre is a mean and needn't be a level. Weight in a distant band can pull a mark far out, and the centre too.", "Densities of states are of both spins, and are converged to about 5%, except beside narrow peaks and in dips. Those at the Fermi level are averaged over about 0.1 eV, so beside a steep edge they take in its tail.", "The rest of the states lies in shells that aren't named, such as most elements' outer s, or in no orbital, as between the atoms. Most metals' empty p shells aren't projected on, so their neighbours' counts and shares take in part of that weight.", "The remaining notes are on the crystal's structure and ground state.", "Without a U, r²SCAN can turn an insulating sulfide or selenide with moments into a metal, as r²SCAN did GaV₄S₈ in our tests, though most such metals had no gap in HSE06 either.", "r²SCAN can give a metal moments that are too large, or that the real one lacks, and can choose the wrong order."], "values": {"filled_shells": {"Cr 3d": {"electrons_per_atom": 4.7, "centre_eV": -3.16, "lower_mark_eV": -6.0, "upper_mark_eV": -1.5}, "Zr 4d": {"electrons_per_atom": 2.6, "centre_eV": null, "lower_mark_eV": null, "upper_mark_eV": -2.5}, "S 3p": {"electrons_per_atom": 4.9, "centre_eV": -4.3, "lower_mark_eV": -6.0, "upper_mark_eV": -2.5}}, "states_at_the_fermi_level_per_eV_per_atom": 0.42, "mean_states_per_eV_per_atom_in_ranges_from_the_fermi_level": {"−1.5 to 0 eV": 0.055, "−0.3 to 0 eV": 0.28, "0 to 0.3 eV": 0.37, "0 to 1.5 eV": 0.5}, "shares_at_the_fermi_level_percent": {"Cr 3d": 54, "S 3p": 26, "Zr 4d": 12, "the rest": 8}, "states_at_the_fermi_level_per_eV_per_atom_of_its_element": {"Cr 3d": 1.37, "Zr 4d": 0.6, "S 3p": 0.22}}, "structure": {"cell": {"a": 6.186, "b": 10.812, "c": 6.385, "beta": 108.4}, "sites": [["Li", "2a", 0, 0, 0], ["Li", "4g", 0, 0.333, 0], ["Cr", "4h", 0, 0.1686, 0.5], ["Zr", "2d", 0, 0.5, 0.5], ["S", "4i", 0.2363, 0, 0.7342], ["S", "8j", 0.2456, 0.1703, 0.266]], "relaxed_in": "r²SCAN", "starting_structure": "a calculated one from the Alexandria database"}, "ground_state": {"method": "r²SCAN", "program": "our DFT code", "energy_above_hull_meV_per_atom": 41, "magnetic_order": "antiferromagnetic"}, "notes_on_the_results": {"notes": ["Part of Zr 4d lies far down, among the s bands, which pull its lower mark down to −12.0 eV, and can pull its centre too, which comes out at −5.26 eV, so neither is given as a value.", "Within 1.5 eV of the Fermi level the density of states, per eV and atom and averaged over about 0.1 eV, is highest (0.72) at +0.75 eV. It stays above half of that from −0.13 to +1.38 eV. Unaveraged, it is under 0.002, as in a gap or a very light band, from about −1.67 to −0.22 eV.", "The remaining notes are on the crystal's structure and ground state.", "The ground state's Fermi level lies about 0.2 eV above a gap of about 1.5 eV, with 2 electrons between them for every 24 atoms."]}, "run_times": {"this_property": ["Our DFT code, r²SCAN single point with density of states (24 atoms, 144 k-points, 726-point k-mesh for the density of states, spin-polarised): 3.1 min on 16 vCPUs (Intel Xeon)."]}}